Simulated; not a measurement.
{"formula": "C8H10Br3NO8Pb", "space_group": "P-1", "property": "refractive index and optical absorption", "method": {"name": "r²SCAN+rVV10 by independent particles, moved to HSE06's gap, without excitons, local fields, phonons or spin–orbit coupling", "program": "dft", "known_error": "In our tests on 54 crystals with direct gaps over 1.2 eV, it missed the refractive index measured below the gap by 3% on average, while Abbe numbers were about a quarter too high, and absorption near the edge was often only half the measured."}, "notes": ["Local fields would lower the index and the absorption most for light polarised perpendicular to its chains. If p, d or f levels of Pb form a band edge, spin–orbit coupling mixes them, which can brighten a weak or forbidden transition, though not one that parity forbids, and can shrink the spread between polarisations.", "The onsets share the error of HSE06's gap. In our tests on 150 semiconductors to which it gave 1 to 4 eV, HSE06 missed the measured gap by 0.3 eV on average, and was up to about 1 eV too narrow in ionic ones.", "If this is a halide perovskite, its gap with the coupling is far too narrow: in our tests by 0.5 eV with germanium, and in static cubic cells by 1.1 to 2.1 with tin and 1.5 with lead.", "Coordinates of k are in the reciprocal axes of the conventional cell.", "The remaining notes are on the crystal's structure and ground state.", "The gap in r²SCAN+rVV10 is typically 20 to 30% too narrow, by our tests."], "caution": "Some of these results are doubtful; see the notes after them.", "values": {"refractive_index_at_long_wavelengths": 1.83, "electronic_permittivity": 3.37, "refractive_index_at_589_nm": 1.88, "refractive_index_at_589_nm_by_polarisation": {"at 26° from a": 1.72, "at 40° from b": 1.95, "at 8° from c": 1.97}, "birefringence_at_long_wavelengths": 0.211, "birefringence_at_589_nm": 0.247, "abbe_number": 23, "onset_of_direct_absorption_at_1_per_μm_eV": 4.04, "onset_above_band_gap_eV": 0.16, "onset_of_direct_absorption_at_10_per_μm_eV": 4.3, "direct_absorption_at_589_nm_per_μm": 0, "efficiency_of_an_ideal_solar_cell_0.5_μm_thick_by_direct_absorption_percent": 0.0}, "structure": {"cell": {"a": 7.385, "b": 9.079, "c": 12.404, "alpha": 70.18, "beta": 73.21, "gamma": 67.13}, "sites": [["N", "2i", 0.2359, 0.0132, 0.0869], ["H", "2i", 0.0504, 0.3275, 0.2369], ["H", "2i", 0.1511, 0.6888, 0.7695], ["H", "2i", 0.166, 0.7051, 0.5962], ["H", "2i", 0.1475, -0.0072, 0.3282], ["H", "2i", 0.1362, 0.1061, 0.1219], ["H", "2i", 0.2655, 0.7907, 0.4725], ["H", "2i", 0.2764, 0.9004, 0.1431], ["H", "2i", 0.3114, 0.0559, 0.3276], ["H", "2i", 0.3056, 0.3856, 0.6746], ["H", "2i", 0.4839, 0.7563, 0.3098], ["Pb", "2i", 0.355, 0.4549, 0.4096], ["C", "2i", 0.0041, 0.6828, 0.2862], ["C", "2i", 0.1247, 0.1681, 0.7889], ["C", "2i", 0.1275, 0.1618, 0.9014], ["C", "2i", 0.237, 0.02, 0.976], ["C", "2i", 0.2402, 0.0315, 0.7455], ["C", "2i", 0.3536, 0.8855, 0.9265], ["C", "2i", 0.3567, 0.8893, 0.8134], ["C", "2i", 0.4884, 0.7485, 0.7597], ["O", "2i", 0.03, 0.745, 0.7354], ["O", "2i", 0.0638, 0.4317, 0.652], ["O", "2i", 0.1745, 0.6885, 0.2821], ["O", "2i", 0.27, 0.6828, 0.5279], ["O", "2i", 0.2806, 0.9525, 0.3458], ["O", "2i", 0.3401, 0.2484, 0.2941], ["O", "2i", 0.4177, 0.64, 0.7642], ["O", "2i", 0.4443, 0.3613, 0.6823], ["Br", "2i", 0.026, 0.6471, 0.0434], ["Br", "2i", 0.2426, 0.0445, 0.5884], ["Br", "2i", 0.489, 0.3066, 0.9803]], "relaxed_in": "r²SCAN+rVV10", "starting_structure": "a measured one from the Crystallography Open Database"}, "ground_state": {"method": "r²SCAN+rVV10", "program": "dft", "energy_above_hull_meV_per_atom": 199, "magnetic_order": "none"}, "notes_on_the_results": {"notes": ["Every transition is moved up by 0.86 eV, which makes the least direct gap 3.88 eV, as in HSE06. That is also its band gap.", "The transition across r²SCAN+rVV10's least direct gap, at the zone-boundary point k = (0.5, 0.5, 0.5), is forbidden or nearly so: its Kane energy 2|p|²/m is under 0.01 eV. The first transition at that point whose mean Kane energy is 1 eV or more lies 0.92 eV higher.", "Some polarisation reaches 1 per μm at 3.99 eV, and at 4.95 eV all of them do, a spread of 0.96 eV. The first polarisation lies at 40° from b and the last at 18° from a, 77° apart.", "Up to 11 eV, the mean ε₂, smoothed by 0.1 eV, has 5 peaks, of which the lowest in energy and the most prominent are 1.8 at 4.4 eV, 3.0 at 5.0 eV, 2.9 at 7.6 eV and 3.0 at 9.0 eV.", "Spin–orbit coupling, which is left out, narrows the least direct gap by 0.07 eV, and may move the onsets by as much.", "The remaining notes are on the crystal's structure and ground state.", "Its volume ends 6% smaller than in the measured structure from which it began. The calculation leaves out thermal and zero-point expansion."]}, "run_times": {"this_property": ["HSE06 single point with band energies (62 atoms, 12 k-points, bands at 6 k-points): 38 s on 32 vCPUs (AMD EPYC).", "r²SCAN+rVV10 single point with independent-particle optics (62 atoms, 24 k-points, 292 bands, k·p interpolation between the k-points): 51 s on 16 vCPUs (AMD EPYC).", "r²SCAN+rVV10 single point with independent-particle optics (62 atoms, 24 k-points, 1 k-point for the optics, 90 empty bands): 47 s on 16 vCPUs (AMD EPYC).", "Together these used 46 vCPU-minutes."]}}